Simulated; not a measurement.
{"formula": "CuAgGa4", "space_group": "P4/mmm", "property": "relaxed structure and formation energy", "method": {"name": "r²SCAN", "program": "dft", "known_error": "On alloys and other crystals with few anions or none in our tests, it missed measured formation enthalpies by 0.05 eV per atom and volumes by 1.5% on average. Its competing phases and elements may have used any of our builds. Put on one zero, their energies agreed within 0.13 meV per atom in nine of ten, but about one magnetic run in fifty ended in another state."}, "notes": ["A learned potential took the relaxation's first steps, and DFT finished it. No distortion of lower symmetry was looked for, except any that an order of spins or orbitals brings, so the crystal may be unstable against one.", "The hull is built from a list of measured and predicted phases of these elements, in the same method. Most of those were relaxed by a learned potential and then loosely by DFT, which in a few left the potential's cell as it was.", "In our tests the cohesive energies of 22 transition metals missed by 0.4 eV per atom on average, and a compound carries its elements' errors in proportion.", "The states at the Fermi level are averaged over about 0.1 eV.", "The formation energy is relative to fcc Cu, fcc Ag and α-Ga.", "Our list of phases has no other structure of this formula, so none was compared."], "structure": {"cell": {"a": 4.081, "c": 6.299}, "sites": [["Cu", "1a", 0, 0, 0], ["Ag", "1d", 0.5, 0.5, 0.5], ["Ga", "4i", 0, 0.5, 0.2246]], "relaxed_in": "r²SCAN", "before_relaxation": {"source": "a calculated one from the Alexandria database", "space_group": "P4/mmm", "cell": {"a": 4.179, "c": 6.356}, "sites": [["Cu", "1a", 0, 0, 0], ["Ag", "1d", 0.5, 0.5, 0.5], ["Ga", "4i", 0, 0.5, 0.2278]]}}, "values": {"formation_energy_eV_per_atom": -0.018, "energy_above_hull_meV_per_atom": 35, "cohesive_energy_eV_per_atom": 3.04, "band_gap_eV": 0.0, "states_at_fermi_level_per_eV_per_atom": 0.27, "unenhanced_sommerfeld_coefficient_mJ_per_K2_per_mol_of_atoms": 0.65, "density_g_per_cm3": 7.13, "volume_Å3_per_atom": 17.49, "magnetic_order": "none", "dimensions_of_bonding": 3, "is_polar": false, "nearest_neighbours_Å": {"Cu–Ga": 2.48, "Ag–Ga": 2.68}, "neighbours": {"Cu": "8 Ga at 2.48 Å [cube]", "Ag": "8 Ga at 2.68 Å [cube]", "Ga": "2 Cu at 2.48 Å, 2 Ag at 2.68 Å and 5 Ga (1 at 2.83 and 4 at 2.89 Å)"}, "lowest_mixture_of_other_formulas": [{"formula": "CuGa2", "space_group": "Fm-3m", "share_of_atoms": 0.5, "formation_energy_eV_per_atom": -0.099, "structure_is_by_analogy": true}, {"formula": "Ga", "share_of_atoms": 0.278}, {"formula": "Ag3Ga", "space_group": "R3", "share_of_atoms": 0.222, "formation_energy_eV_per_atom": -0.014, "structure_is_by_analogy": true}], "energy_above_that_mixture_meV_per_atom": 35}, "notes_on_the_results": {"notes": ["The CuGa₂ in the mixture lies 21 meV per atom below a measured form, which is in space group P4/mmm (COD 1524302).", "The relaxed crystal is itself among the listed phases, one from Alexandria.", "No lower state came from starting with parallel spins."]}, "run_times": {"relaxation_and_ground_state": ["The learned potential PET-MAD, first guess at the structure, which DFT may not use (6 atoms): 11 s on 4 vCPUs (AMD EPYC).", "r²SCAN single point, 5 runs (6 atoms): from 6 s (294 k-points, light settings) to 11 s (294 k-points, spin-polarised, light settings) on 4 vCPUs (AMD EPYC), summing to 45 s.", "r²SCAN relaxation (6 atoms, 384 k-points, 7 steps): 18 s on 4 vCPUs (AMD EPYC).", "r²SCAN relaxation (6 atoms, 810 k-points, 6 steps): 10 s on 16 vCPUs (AMD EPYC).", "r²SCAN single point with band energies (6 atoms, 392 k-points, bands at 205 k-points): 13 s on 4 vCPUs (AMD EPYC).", "Together these used 8.5 vCPU-minutes."]}}